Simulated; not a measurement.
{"fragment": "PF2", "formula": "PF2", "face": "CoSi(100)", "about": "Part of a network of reactions for the thermal atomic layer deposition of CoSi on itself. The slab was cut from the crystal at rev-vdW-DF2's lattice (a = 4.419 Å), and is 7.5 Å thick, with its lowest 50% of atoms held and Co and Si outermost. In rev-vdW-DF2 it had the lowest surface energy, by only 1 to 3%, of 29 endings of 6 low-index faces that aren't polar, each in its smallest cell, at chemical potentials midway between those of the film's equilibria with its two neighbouring solids. In rev-vdW-DF2's tests of this slab with Cl, CO and an adatom, a finer k-mesh than the energies' moved an energy of adsorption by up to 0.008 eV (0.5%), a wider cell (where the site was the same) by 0.005 eV (0.3%), and more held layers by 0.01 eV (0.7%), where the percentages are of those energies' mean size. The clean slab has no moment in rev-vdW-DF2, but r²SCAN+rVV10 has a magnetic state that is 20 meV an atom lower, which isn't used.", "method": "Plane-wave PAW DFT. rev-vdW-DF2 made the structures and vibrations, from starts that learned potentials proposed, and r²SCAN+rVV10, optB88-vdW and RPBE are single points on those structures. optB88-vdW is close kin to rev-vdW-DF2, so their agreement shows little, and RPBE has no dispersion, so it binds large fragments too weakly. A star marks what is adsorbed. Each fragment is alone in its cell on a clean face, where a film that grows is crowded and rough. Energies are electronic, with no zero-point energy unless they say so. The slab is Co48Si48, with its lowest 48 atoms held, in a cell of 1.17 nm² by 22.5 Å, with a dipole correction. Its k-mesh is 2×2 shifted for structures and 3×3 for energies, which are extrapolated from a Gaussian smearing of 0.2 eV. Each energy had a search for lower electronic states. rev-vdW-DF2's also tested for a magnet, and the other methods have spin only where it found one. Free molecules and solids were relaxed in rev-vdW-DF2 too, in cells and meshes of their own, and each method has one cutoff for them and the slab. Atoms count as bonded within 1.22 times the sum of their covalent radii plus 0.1 Å, and hollows of different stacking aren't told apart. Wavenumbers are with the slab held still, so by the reduced mass the stretch of a bond to one of its atoms is too low, by up to about half where that atom is much the lighter.", "search": "The learned potential PET-MAD relaxed 112 starts, which were made by docking it at random sites. It then tried 64 changes to the lowest. Another learned potential relaxed 144 more starts. DFT relaxed 5 of the proposed structures.", "known_errors": ["Against 9 binding energies of H, O and small molecules on Ru, Rh and Ir, derived from measurements, the mean absolute error was 0.33 eV (29% of the mean size) in rev-vdW-DF2, 0.49 (43%) in r²SCAN+rVV10, 0.33 (29%) in optB88-vdW and 0.29 (25%) in RPBE. In rev-vdW-DF2, all of them were too strong. RPBE's error is mostly that of NH₃ and two alkanes, which it binds too weakly or not at all. In rev-vdW-DF2, 7 differences between them of over 0.2 eV (0.61 on average) were 25% off, and 100% had the right sign. So rev-vdW-DF2 missed our pass mark (0.2 eV and 25%, with differences under 50% off and 85% right in sign). Trends between faces are barely tested. No measured case had a halogen, a precursor or a large ligand, or was on Mo or a compound.", "A random 75 early fragments were searched again, about three times as hard and from another seed. In rev-vdW-DF2 that found a state over 0.1 eV lower (3% of a mean formation energy) in 6 of them, by at most 0.8 eV. The larger ones among them had had about 50 to 65 starts on PET-MAD, where later ones have 112."], "first_starts_that_became_something_else_on_PET-MAD": {"PF* + F*": 17, "2 F* + P*": 1}, "formation_energy_eV": {"reaction": "2 HF(g) + PH3(g) → PF2* + 2.5 H2(g)", "rev-vdW-DF2": -1.84, "r²SCAN+rVV10": -2.05, "optB88-vdW": -1.91, "RPBE": -1.08, "range": "0.97 eV, 56% of their mean size (0.21 eV without RPBE)", "signs": "agree"}, "in_rev-vdW-DF2": {"bonded": "P to 1 Co and 1 Si", "bonds_to_the_slab_Å": {"P2–Co(s)": [2.07], "P2–Si(s)": [2.25]}, "own_bonds_Å": {"F1–P2": 1.6, "P2–F3": 1.6}, "bader_charge_e": -0.46, "bader_charges_e": {"F1": -0.8, "P2": 1.12, "F3": -0.79}, "work_function_eV": {"clean": 4.79, "with_it": 5.09}, "d_band_centre_of_the_bonded_atoms_when_clean_eV": -1.05, "largest_move_of_a_slab_atom_Å": 0.28, "wavenumbers_cm-1": "48 113 131 197 216 343 389 774 791", "poses_and_their_eV_above_it_on_the_structures_mesh": [["P to 1 Co and 1 Si", 0.0], ["P to 1 Co and 1 Si", 0.13], ["P to 2 Co and 2 Si", 0.27], ["P to 2 Co and 2 Si", 0.29], ["P to 2 Co and 1 Si", 0.52]], "structure_Å": "F1 0.00 0.00 2.78; P2 0.58 1.05 1.72; F3 0.99 2.17 2.78; Si(s) -0.83 1.80 0.13; Co(s) 1.63 0.56 0.01"}, "run_times": ["a search for a fragment's poses with the learned potential PET-MAD (99 atoms): 520 s on 16 vCPUs (Intel Xeon).", "relaxations with a learned potential, and not DFT (99 atoms): 22 s on one shared H100.", "rev-vdW-DF2 relaxation of a slab, 6 runs (96 to 99 atoms): 26 to 220 s each on 16 vCPUs (AMD EPYC, Intel Xeon).", "rev-vdW-DF2 single point on a slab, with a search for lower electronic states, 3 runs (96 to 99 atoms): 20 to 468 s each on 16 vCPUs (AMD EPYC).", "r²SCAN+rVV10 single point on a slab, with a search for lower electronic states, 2 runs (96 to 99 atoms): 140 to 514 s each on 16 vCPUs (AMD EPYC, Intel Xeon).", "optB88-vdW single point on a slab, with a search for lower electronic states, 2 runs (96 to 99 atoms): 38 to 45 s each on 16 vCPUs (AMD EPYC).", "RPBE single point on a slab, with a search for lower electronic states, 2 runs (96 to 99 atoms): 33 to 61 s each on 16 vCPUs (AMD EPYC, Intel Xeon).", "rev-vdW-DF2 force constants of an adsorbate by finite differences in the DFT code (99 atoms): 1,030 s on 16 vCPUs (Intel Xeon)."]}